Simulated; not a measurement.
{"series": "Core levels of the products of the adsorption of OHx on amorphous Al₂O₃ with 7.2 OH per nm²", "what_changes": "the number of H", "about": "These values are gathered from the members' own records, and the series may have further members that aren't given here. A pair of members is compared in the methods that have both. The methods disagree on it if two put it in opposite orders, each by more than any stated margin, and it's otherwise too close to tell if one is within that margin. Signs are counted likewise. A percentage is null where the mean size is within the margin. Agreement between methods doesn't show that they're right.", "quantities": [{"quantity": "O 1s binding energy from the clean face's vacuum level, in eV", "methods_and_checks": ["Plane-wave PAW DFT in VASP 6.6.1, as the difference of total energies with and without a core hole, corrected on a surface for the hole's periodic images. Each functional takes the same structure, which r²SCAN+rVV10 in our DFT code relaxed, mostly from a learned potential's proposal. Each element's binding energies are tied to one measured line, so the functionals' agreement on their size shows little, and it's their changes between members that test them. The runs have a frozen core, and on our test molecules r²SCAN's 2p shifts of Al, Si, P and S were on average 6 to 7% larger than all-electron PySCF's, by up to 0.6 eV, and some metals' were off by as large a share or more. A small shift whose initial- and final-state parts nearly cancel can be off by a larger one. A member with unlike atoms of an element gives the sort that its note names. Unless the quantity names an element, that atom can be of another element from one member to the next, as the one that binds comes first. Outside metals each face has its own zero, its vacuum level, so a change of binding energy between faces includes that of their potentials, and spectra wouldn't show it as it stands. Members can differ in their site and coverage, and their own records have the known errors."], "members": [{"member": "O", "note": "1s of O, bonded to O and Al of the surface; its own record has a doubt. Its energy was slow to settle, probably as electrons drifted into a level that the hole pulls down, so every functional's value may include some or all of that transfer. Its values, but for PBEsol's, are from a second start, which stops sooner, with less transfer of electrons, and where a transfer is real the first may be the better.", "HSE06": 537.39, "PBEsol": 537.4}, {"member": "OH", "note": "1s of O in H2O, bonded to 2 H, and to Al of the surface; its sort is unchecked against measurements", "r²SCAN": 538.03, "HSE06": 538.0, "PBEsol": 537.86}]}, {"quantity": "shift from the substrate's own line, of a surface atom that the species has changed, in eV", "methods_and_checks": ["Plane-wave PAW DFT in VASP 6.6.1, as the difference of total energies with and without a core hole, corrected on a surface for the hole's periodic images. Each functional takes the same structure, which r²SCAN+rVV10 in our DFT code relaxed, mostly from a learned potential's proposal. Each element's binding energies are tied to one measured line, so the functionals' agreement on their size shows little, and it's their changes between members that test them. The runs have a frozen core, and on our test molecules r²SCAN's 2p shifts of Al, Si, P and S were on average 6 to 7% larger than all-electron PySCF's, by up to 0.6 eV, and some metals' were off by as large a share or more. A small shift whose initial- and final-state parts nearly cancel can be off by a larger one. A member with unlike atoms of an element gives the sort that its note names. Unless the quantity names an element, that atom can be of another element from one member to the next, as the one that binds comes first. Outside metals each face has its own zero, its vacuum level, so a change of binding energy between faces includes that of their potentials, and spectra wouldn't show it as it stands. Members can differ in their site and coverage, and their own records have the known errors."], "members": [{"member": "O", "note": "2p3/2 of surface Al bonded to 4 O, and to O of the species", "r²SCAN": 0.66, "HSE06": 0.69, "PBEsol": 0.64}, {"member": "OH", "note": "2p3/2 of surface Al bonded to 5 O, and to O of the species; its sort is unchecked against measurements", "r²SCAN": 0.03, "HSE06": 0.03, "PBEsol": 0.0}], "agreement": {"margin": 0.1, "all methods": {"on_each_member's_sign": {"agree": 1, "disagree": 0, "too_close_to_tell": 1}, "on_each_pair's_order": {"agree": 1, "disagree": 0}}, "HSE06 against r²SCAN": {"on_each_member's_sign": {"agree": 1, "disagree": 0, "too_close_to_tell": 1}, "on_each_pair's_order": {"agree": 1, "disagree": 0}, "mean_difference": 0.015, "mean_absolute_difference_as_percent_of_the_mean_size": 4.3, "mean_absolute_difference_in_changes_between_members_as_percent_of_their_mean_size": 4.8}, "PBEsol against r²SCAN": {"on_each_member's_sign": {"agree": 1, "disagree": 0, "too_close_to_tell": 1}, "on_each_pair's_order": {"agree": 1, "disagree": 0}, "mean_difference": -0.025, "mean_absolute_difference_as_percent_of_the_mean_size": 7.2, "mean_absolute_difference_in_changes_between_members_as_percent_of_their_mean_size": 1.6}}}]}